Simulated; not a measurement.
{"material": "amorphous Ge₁₃Sb₉Te₇₈", "nominal_atomic_percent": {"Ge": 13.0, "Sb": 9.0, "Te": 78.0}, "how_its_cells_were_made": "A learned potential (a NEP) cooled 6 melts of about 100 atoms (starting temperature 1200 K) at 0.7 K/ps, under 0.3 GPa, and another, PET-MAD, annealed them. VASP, in r²SCAN+rVV10 without spin, then relaxed each glass's atoms and volume at 0 K. The melts were cooled under a load, which was chosen to bring six trial glasses near their measured densities. So fast a quench leaves more disorder than a real glass has, and the composition may really crystallise or unmix.", "cells": 6, "density": {"method": "The volume that VASP's r²SCAN+rVV10 gave after the learned potential's quench.", "known_error": "It was about 4% under the measured density in 32 chalcogenide glasses and films.", "g_per_cm3": 5.61}, "thermal_conductivity": {"method": "Calculated by the harmonic theory of Allen and Feldman, in r²SCAN+rVV10 without spin, by our plane-wave PAW DFT code. That relaxed each cell's atoms again at its volume, to 0.003 eV/Å, and found its force constants by perturbation theory, at 300 eV and Γ. They were interpolated to 4×4×4 wavevectors, with the long-ranged forces of the Born charges. Those forces are left out in cells 1, 2, 3, 4 and 6, and the levels there are smeared by 0.05 eV. A mode's diffusivity sums its couplings to the others by the heat flux, and we gave that sum's delta function a Gaussian's standard deviation of 0.25 to 0.27 meV, which is four spacings of the lower half of the modes. The modes have Bose–Einstein statistics, and the structure is frozen at every temperature. Anharmonicity, the long free paths of sound waves, any electrons' heat and a film's interfaces are left out.", "known_error": "It usually reads low, and it failed its check on changes. For about 35 chalcogenide glasses and films at room temperature, it gave a median of about 0.75 of the measured value, and 0.6 to 1.15 for eight in ten. Most bulk selenides read about 0.7, as did Ge₂Sb₂Te₅, the best-measured film, while one laboratory's films and two Te-rich glasses mostly read high. It followed the changes among bulk Ge–Ga–Se glasses, but among like tellurides it did worse than assuming none. Other temperatures are unchecked, and many such glasses soften or crystallise below 600 K.", "numerical_tests": "In tests on about ten chalcogenide cells, another k-point moved the value at 300 K by up to 4%, and the recommended 500 eV by about 1% at most. Leaving out the Born charges' forces lowered it by 2 to 6%. VASP's force constants, with our own sum, gave 7% more in one cell. Twice the atoms moved GeSe₂'s by −1 ± 3%.", "cautions": ["Some of these results are doubtful; see the notes after them."], "at_300_k_w_per_m_k": 0.136, "its_standard_error_over_the_cells": 0.003, "by_cell_at_300_k_w_per_m_k": {"1": 0.131, "2": 0.149, "3": 0.13, "4": 0.143, "5": 0.135, "6": 0.131}, "thermal_diffusivity_at_300_k_mm2_per_s": 0.12, "by_temperature_w_per_m_k": {"100 K": 0.129, "150 K": 0.134, "200 K": 0.135, "250 K": 0.136, "300 K": 0.136, "400 K": 0.137, "500 K": 0.137, "600 K": 0.137}, "notes_on_the_results": {"cautions": ["In cells 1, 2 and 3, some interpolated modes away from Γ are imaginary, and are left out.", "Cell 2: Its response to a field was very uneven, or off by over 10% by the program's estimate, so it was run again without the field.", "Cell 4: Its response to a field was very uneven, or off by over 10% by the program's estimate, so it was run again without the field."]}}, "minimum_thermal_conductivity": {"method": "Cahill and Pohl's formula, for comparison, with the speeds of sound from Voigt's averages of VASP's r²SCAN+rVV10 elastic constants. For those a learned potential proposed how the ions follow a strain.", "known_error": "It reads high. For about 35 chalcogenides, the value at 300 K was a median 1.3 times the measured one, and 1.1 to 2.1 for eight in ten. Such cells' Young's moduli average about 14% under the measured ones, so the speeds are probably a little low.", "longitudinal_and_transverse_speeds_km_per_s": [2.17, 1.16], "at_300_k_w_per_m_k": 0.23, "at_high_temperature_w_per_m_k": 0.23}, "thermodynamics": {"method": "Our harmonic sums over the same r²SCAN+rVV10 modes of our DFT code, at constant volume.", "known_error": "They weren't checked against measurements. They leave out anharmonicity, expansion, the glass transition and the configurational entropy.", "heat_capacity_j_per_g_k": {"100 K": 0.173, "150 K": 0.19, "200 K": 0.197, "250 K": 0.201, "300 K": 0.203, "400 K": 0.205, "500 K": 0.206, "600 K": 0.207}, "vibrational_entropy_at_300_k_j_per_k_and_mole_of_atoms": 49.9, "zero_point_energy_mev_per_atom": 17.7}, "vibrations": {"method": "Our sums over the same harmonic r²SCAN+rVV10 modes and Allen–Feldman diffusivities of our DFT code, with the cells pooled. A participation ratio is 1 where all atoms share a mode's energy equally.", "known_error": "They weren't checked against measurements. In four cells of various glasses, VASP's wavenumbers agreed within about 5 cm⁻¹ (root mean square). So small a cell describes the lowest band poorly, and overstates a localised mode's participation ratio.", "columns": ["per cent of the modes", "their mean diffusivity in mm²/s", "per cent of the conductivity at 300 K", "their mean participation ratio at Γ", "per cent of the infrared intensity at Γ, by the Born charges of cell 5"], "by_wavenumber_per_cm": {"0 to 20": [3.9, 0.444, 14.7, 0.41, 0.9], "20 to 40": [13.3, 0.25, 28.3, 0.48, 5.6], "40 to 60": [16.8, 0.177, 25.2, 0.48, 10.5], "60 to 80": [16.6, 0.129, 18.2, 0.44, 17.3], "80 to 100": [10.3, 0.073, 6.3, 0.29, 16.8], "100 to 120": [6.1, 0.038, 1.9, 0.14, 10.4], "120 to 140": [8.3, 0.033, 2.3, 0.18, 11.8], "140 to 160": [8.8, 0.027, 2.0, 0.15, 11.8], "160 to 180": [6.9, 0.015, 0.8, 0.09, 5.4], "180 to 200": [2.5, 0.004, 0.1, 0.04, 2.0], "200 to 220": [3.7, 0.005, 0.1, 0.04, 4.9], "220 to 240": [2.7, 0.004, 0.1, 0.04, 2.6], "240 to 260": [0.2, 0.0, 0.0, 0.02, 0.0], "260 to 280": [0.1, 0.0, 0.0, 0.02, 0.0]}}, "run_times": ["r²SCAN+rVV10 relaxation, perturbation theory and Allen–Feldman sums in our DFT code, 5 runs (97 to 103 atoms): 2,841 to 3,912 s each on 16 vCPUs (AMD EPYC).", "r²SCAN+rVV10 relaxation, perturbation theory with a field and Allen–Feldman sums in our DFT code, 3 runs (97 to 103 atoms): 3,000 to 3,872 s each on 16 vCPUs (AMD EPYC)."]}